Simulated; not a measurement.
{"series": "Selective deposition: a molecule's loss from a layer of HBpin [pinacolborane] on each surface, by heat", "what_changes": "the surface", "about": "These values are gathered from the members' own records, and the series may have further members that aren't given here. A pair of members is compared in the methods that have both. The methods disagree on it if two put it in opposite orders, each by more than any stated margin, and it's otherwise too close to tell if one is within that margin. Signs are counted likewise. A percentage is null where the mean size is within the margin. Agreement between methods doesn't show that they're right.", "quantities": [{"quantity": "the energy of the fastest reaction's top, from the reactants, in eV", "methods_and_checks": ["Each member is the first loss from one small, full layer, of a molecule from its better-held half (or of the nearest pairs, for a disulfide). A molecule's going back as it came is left out of the losses by heat. Which sorts were searched depends on what lies near those molecules, such as a proton of the face's, so a difference between members may be their packings' doing. A lower path, or another reaction altogether, may exist. Plane-wave PAW DFT on slabs in the DFT code. Learned potentials proposed the structures, r²SCAN+rVV10 converged them, and any other method is a single point on those. Energies have no zero-point terms. The fastest of the searched reactions is taken for each member, by transition-state theory at 250 °C and 10 Pa, so its sort can change along the series. No rate can exceed the gas's collisions with a site. A star marks what is bound to the surface, and an amorphous face is one small patch, whose sites may not be typical. A product can fall back until its by-product leaves, or until a further step uses it up, which is assumed to take a second. An H atom that splits off an arriving molecule on a metal is assumed not to return. This method's transition states missed our check against measurements: r²SCAN+rVV10 put 18 of 19, mostly of small molecules on silicon and metals, lower against the gas than experiments do, and was off by 0.38 eV on average (76% of their mean size, or 3.7 decades in a rate at 250 °C), and rev-vdW-DF2 by 0.30 eV (59%). A second check judged r²SCAN+rVV10's mean errors by pass marks that we fixed beforehand. Its measurements are mostly of small molecules, and its desorptions mostly of weakly bound ones, near 200 K. The 55 free-energy barriers to desorption from metals were 22% off, mostly too high, which passes, but is no better than guessing one value for all (rev-vdW-DF2 was 30% off, mostly too low, and misses). Without Au and Ag r²SCAN+rVV10's error is 32%, which would miss. The 31 on bare oxides and graphite were 18% off, which passes (rev-vdW-DF2 was 29% off, and misses). The 20 prefactors of desorption were 1.5 decades off, mostly too high, which only just passes, but is no better than guessing one value for all. The 16 free-energy barriers to a first reaction on metals were 26% off, mostly too low, which misses (rev-vdW-DF2 was 26% off, mostly too low, and misses). The 14 free-energy barriers to a layer's decomposition on metals were 51% off, mostly too high, which misses, and is no better than guessing one value for all (rev-vdW-DF2 was 50% off, and misses). The worst was four times too high, in a perfect layer that left its fragments no free site, and 3 more layers gave no value. The 10 chances that a precursor reacts at a collision were 4.2 decades off, too high in 8, which misses, and is no better than guessing one value for all (rev-vdW-DF2 was 4.0 decades off, too high in 8, and misses). About half of those references are our estimates from the dose that saturates a face, whereas the calculation is for its best site. The 12 chances that H₂ or CH₄ reacts at a collision with a metal were 1.6 decades off, too high in 12, which passes (rev-vdW-DF2 was 1.0 decades off, too high in 10, and passes). The 43 full layers' densities were 27% off, which misses. On metals the outcome was right for 42 of 43 molecules that react on heating, and 18 of 27 that leave whole, which misses. Another 5 of its slowest cases hadn't ended. No rate was checked for a precursor of Mo, Ru or Hf, on a native oxide, or for any precursor on a layer. These are calculated steps on ideal slabs, and no forecast of whether or where a film grows, even where the methods agree. A rule that we built on such steps called 22 of 50 published cases of selective deposition rightly (44%), where always saying “no selectivity” gets 25."], "members": [{"member": "amorphous Al₂O₃ with 7.2 OH per nm²", "note": "C₆H₁₂BO₃* + H* → C₆H₁₃BO₃. In r²SCAN+rVV10 its products lie 0.82 eV above that top, which can matter more to its rate.", "r²SCAN+rVV10": 0.71, "rev-vdW-DF2": 0.64, "optB88-vdW": 0.64, "HSE06-D3(BJ)": 0.74, "ωB97M-V": 0.76}, {"member": "amorphous HfO₂ with 6.7 OH per nm²", "note": "C₆H₁₂BO₃* + H* → C₆H₁₃BO₃. In r²SCAN+rVV10 its products lie 1.06 eV above that top, which can matter more to its rate. The layer is crowded, in that its weakest molecule gains 0.8 eV less than a lone one in r²SCAN+rVV10. Any one molecule's loss can relieve that, so a fast loss may only thin the layer.", "r²SCAN+rVV10": 1.15, "rev-vdW-DF2": 1.11, "optB88-vdW": 1.13, "HSE06-D3(BJ)": 1.19, "ωB97M-V": 1.21}, {"member": "amorphous SiO₂ with 4.1 OH per nm²", "note": "C₆H₁₂BO₃* + H* → C₆H₁₃BO₃. Its top has no imaginary vibration among the atoms that were moved, so it's very flat, or needs more of the face to move. In r²SCAN+rVV10 its products lie 0.42 eV above that top, which can matter more to its rate. The step C₆H₁₂BO₃* + H* → C₆H₁₃BO₃ uses up a cell's 2 remaining acidic H, so by itself it can take at most 2 of its 4 molecules, and only thins the layer. The layer is crowded, in that its weakest molecule gains up to 0.8 eV less than a lone one in r²SCAN+rVV10. Any one molecule's loss can relieve that, so a fast loss may only thin the layer.", "r²SCAN+rVV10": 1.91, "rev-vdW-DF2": 1.72, "optB88-vdW": 1.81, "HSE06-D3(BJ)": 1.89, "ωB97M-V": 1.95}], "agreement": {"margin": 0.03, "all methods": {"on_each_member's_sign": {"agree": 3, "disagree": 0}, "on_each_pair's_order": {"agree": 3, "disagree": 0}}, "rev-vdW-DF2 against r²SCAN+rVV10": {"on_each_member's_sign": {"agree": 3, "disagree": 0}, "on_each_pair's_order": {"agree": 3, "disagree": 0}, "mean_difference": -0.1, "mean_absolute_difference_as_percent_of_the_mean_size": 8.0, "mean_absolute_difference_in_changes_between_members_as_percent_of_their_mean_size": 12.5}, "optB88-vdW against r²SCAN+rVV10": {"on_each_member's_sign": {"agree": 3, "disagree": 0}, "on_each_pair's_order": {"agree": 3, "disagree": 0}, "mean_difference": -0.0633, "mean_absolute_difference_as_percent_of_the_mean_size": 5.0, "mean_absolute_difference_in_changes_between_members_as_percent_of_their_mean_size": 6.7}, "HSE06-D3(BJ) against r²SCAN+rVV10": {"on_each_member's_sign": {"agree": 3, "disagree": 0}, "on_each_pair's_order": {"agree": 3, "disagree": 0}, "mean_difference": 0.0167, "mean_absolute_difference_as_percent_of_the_mean_size": 2.4, "mean_absolute_difference_in_changes_between_members_as_percent_of_their_mean_size": 5.0}, "ωB97M-V against r²SCAN+rVV10": {"on_each_member's_sign": {"agree": 3, "disagree": 0}, "on_each_pair's_order": {"agree": 3, "disagree": 0}, "mean_difference": 0.05, "mean_absolute_difference_as_percent_of_the_mean_size": 4.0, "mean_absolute_difference_in_changes_between_members_as_percent_of_their_mean_size": 1.7}}}, {"quantity": "the fastest reaction's effective free-energy barrier G at 250 °C, in eV, such that its rate for a site is (kT/h) exp(−G/kT)", "methods_and_checks": ["Each member is the first loss from one small, full layer, of a molecule from its better-held half (or of the nearest pairs, for a disulfide). A molecule's going back as it came is left out of the losses by heat. Which sorts were searched depends on what lies near those molecules, such as a proton of the face's, so a difference between members may be their packings' doing. A lower path, or another reaction altogether, may exist. Plane-wave PAW DFT on slabs in the DFT code. Learned potentials proposed the structures, r²SCAN+rVV10 converged them, and any other method is a single point on those. Energies have no zero-point terms. The fastest of the searched reactions is taken for each member, by transition-state theory at 250 °C and 10 Pa, so its sort can change along the series. No rate can exceed the gas's collisions with a site. A star marks what is bound to the surface, and an amorphous face is one small patch, whose sites may not be typical. A product can fall back until its by-product leaves, or until a further step uses it up, which is assumed to take a second. An H atom that splits off an arriving molecule on a metal is assumed not to return. This method's transition states missed our check against measurements: r²SCAN+rVV10 put 18 of 19, mostly of small molecules on silicon and metals, lower against the gas than experiments do, and was off by 0.38 eV on average (76% of their mean size, or 3.7 decades in a rate at 250 °C), and rev-vdW-DF2 by 0.30 eV (59%). A second check judged r²SCAN+rVV10's mean errors by pass marks that we fixed beforehand. Its measurements are mostly of small molecules, and its desorptions mostly of weakly bound ones, near 200 K. The 55 free-energy barriers to desorption from metals were 22% off, mostly too high, which passes, but is no better than guessing one value for all (rev-vdW-DF2 was 30% off, mostly too low, and misses). Without Au and Ag r²SCAN+rVV10's error is 32%, which would miss. The 31 on bare oxides and graphite were 18% off, which passes (rev-vdW-DF2 was 29% off, and misses). The 20 prefactors of desorption were 1.5 decades off, mostly too high, which only just passes, but is no better than guessing one value for all. The 16 free-energy barriers to a first reaction on metals were 26% off, mostly too low, which misses (rev-vdW-DF2 was 26% off, mostly too low, and misses). The 14 free-energy barriers to a layer's decomposition on metals were 51% off, mostly too high, which misses, and is no better than guessing one value for all (rev-vdW-DF2 was 50% off, and misses). The worst was four times too high, in a perfect layer that left its fragments no free site, and 3 more layers gave no value. The 10 chances that a precursor reacts at a collision were 4.2 decades off, too high in 8, which misses, and is no better than guessing one value for all (rev-vdW-DF2 was 4.0 decades off, too high in 8, and misses). About half of those references are our estimates from the dose that saturates a face, whereas the calculation is for its best site. The 12 chances that H₂ or CH₄ reacts at a collision with a metal were 1.6 decades off, too high in 12, which passes (rev-vdW-DF2 was 1.0 decades off, too high in 10, and passes). The 43 full layers' densities were 27% off, which misses. On metals the outcome was right for 42 of 43 molecules that react on heating, and 18 of 27 that leave whole, which misses. Another 5 of its slowest cases hadn't ended. No rate was checked for a precursor of Mo, Ru or Hf, on a native oxide, or for any precursor on a layer. These are calculated steps on ideal slabs, and no forecast of whether or where a film grows, even where the methods agree. A rule that we built on such steps called 22 of 50 published cases of selective deposition rightly (44%), where always saying “no selectivity” gets 25."], "members": [{"member": "amorphous Al₂O₃ with 7.2 OH per nm²", "note": "C₆H₁₂BO₃* + H* → C₆H₁₃BO₃. In r²SCAN+rVV10 its products lie 0.82 eV above that top, which can matter more to its rate. In r²SCAN+rVV10 that rate is 10^5.3 s⁻¹.", "r²SCAN+rVV10": 0.81, "rev-vdW-DF2": 0.58, "optB88-vdW": 0.91, "HSE06-D3(BJ)": 0.81, "ωB97M-V": 0.89}, {"member": "amorphous HfO₂ with 6.7 OH per nm²", "note": "C₆H₁₂BO₃* + H* → C₆H₁₃BO₃. In r²SCAN+rVV10 its products lie 1.06 eV above that top, which can matter more to its rate. In r²SCAN+rVV10 that rate is 10^-2.3 s⁻¹. The layer is crowded, in that its weakest molecule gains 0.8 eV less than a lone one in r²SCAN+rVV10. Any one molecule's loss can relieve that, so a fast loss may only thin the layer.", "r²SCAN+rVV10": 1.6, "rev-vdW-DF2": 1.35, "optB88-vdW": 1.72, "HSE06-D3(BJ)": 1.53, "ωB97M-V": 1.78}, {"member": "amorphous SiO₂ with 4.1 OH per nm²", "note": "C₆H₁₂BO₃* + H* → C₆H₁₃BO₃. Its top has no imaginary vibration among the atoms that were moved, so it's very flat, or needs more of the face to move. In r²SCAN+rVV10 its products lie 0.42 eV above that top, which can matter more to its rate. In r²SCAN+rVV10 that rate is 10^-5.4 s⁻¹. The step C₆H₁₂BO₃* + H* → C₆H₁₃BO₃ uses up a cell's 2 remaining acidic H, so by itself it can take at most 2 of its 4 molecules, and only thins the layer. The layer is crowded, in that its weakest molecule gains up to 0.8 eV less than a lone one in r²SCAN+rVV10. Any one molecule's loss can relieve that, so a fast loss may only thin the layer.", "r²SCAN+rVV10": 1.91, "rev-vdW-DF2": 1.72, "optB88-vdW": 1.82, "HSE06-D3(BJ)": 1.89, "ωB97M-V": 1.95}], "agreement": {"margin": 0.05, "all methods": {"on_each_member's_sign": {"agree": 3, "disagree": 0}, "on_each_pair's_order": {"agree": 3, "disagree": 0}}, "rev-vdW-DF2 against r²SCAN+rVV10": {"on_each_member's_sign": {"agree": 3, "disagree": 0}, "on_each_pair's_order": {"agree": 3, "disagree": 0}, "mean_difference": -0.223, "mean_absolute_difference_as_percent_of_the_mean_size": 15.5, "mean_absolute_difference_in_changes_between_members_as_percent_of_their_mean_size": 5.5}, "optB88-vdW against r²SCAN+rVV10": {"on_each_member's_sign": {"agree": 3, "disagree": 0}, "on_each_pair's_order": {"agree": 3, "disagree": 0}, "mean_difference": 0.0433, "mean_absolute_difference_as_percent_of_the_mean_size": 7.2, "mean_absolute_difference_in_changes_between_members_as_percent_of_their_mean_size": 19.1}, "HSE06-D3(BJ) against r²SCAN+rVV10": {"on_each_member's_sign": {"agree": 3, "disagree": 0}, "on_each_pair's_order": {"agree": 3, "disagree": 0}, "mean_difference": -0.03, "mean_absolute_difference_as_percent_of_the_mean_size": 2.1, "mean_absolute_difference_in_changes_between_members_as_percent_of_their_mean_size": 6.4}, "ωB97M-V against r²SCAN+rVV10": {"on_each_member's_sign": {"agree": 3, "disagree": 0}, "on_each_pair's_order": {"agree": 3, "disagree": 0}, "mean_difference": 0.1, "mean_absolute_difference_as_percent_of_the_mean_size": 6.9, "mean_absolute_difference_in_changes_between_members_as_percent_of_their_mean_size": 12.7}}}]}